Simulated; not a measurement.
{"material": "amorphous Si₇₉Al₁₃P₈ oxide", "family": "silicate glasses and oxynitrides", "design": {"base": "Si", "second": "Al", "second_percent": 13, "third": "P", "third_percent": 8, "fourth": null, "fourth_percent": 0, "nitrogen": 0}, "nominal_atomic_percent": {"Al": 4.37, "O": 66.39, "P": 2.69, "Si": 26.55}, "method": "One cell of this glass, which learned potentials quenched from the melt and DFT then relaxed. One cell's values scatter about the glass's. Springs kept the hot anions from pairing. So fast a quench leaves more disorder than a real glass has, and the composition may really crystallise or unmix. VASP then calculated the cells in r²SCAN+rVV10 at one k-point, without spin. A cell counts as relaxed if no force is over 0.15 eV/Å. A learned potential proposes how the ions follow a strain or a field, and directions in which it slides are pinned. That can leave one cell's modulus a fifth too high. The moduli are Voigt's averages, an upper bound. Neighbours are counted within 1.32 times the cation's usual distance to its three nearest anions, and their means are over the cations. The mean bond length averages each kind of bond's median. The formation energy is from the elements' crystals and molecules, whose runs had their own cutoff and k-meshes, with no correction. The electrons' responses are plain r²SCAN's. The spectrum is of independent electrons on a finer mesh, with the empty bands raised by HSE06's shift. Tauc's line is fitted where α is 30,000 to 200,000 per cm, and no gap is given where it ends well below the cells' lowest transitions. The index is at 633 nm, from ε∞ in a finite field, with that spectrum's dispersion.", "check_against_measurements": {"summary": "Against measurements on dense films and bulk glasses of oxides and oxynitrides, this method's mean error, and its root-mean-square error in a change, were: density 1% low and 5% (45 cases); Young's modulus 18% low and 21% (29 cases); index 1% high and 3% (34 cases); dielectric constant κ 3% low and 37% (76 cases); Tauc gap 13% low and 23% (31 cases, and 1 with no value). Over amorphous materials of all sorts, they were 1% high and 2% for 50 bond lengths, and 1% high and 13% for 53 coordination numbers. No formation energy or thermal conductivity was compared.", "properties": {"density": {"bar": "met", "least_change_taken_as_resolved": "12%"}, "Young's modulus": {"bar": "missed, with an error in a change of 21% (23% among films), against a bar of 11% and 64% for predicting no change", "least_change_taken_as_resolved": "26%"}, "refractive index": {"bar": "missed, with an error in a change of 4.1% among films, against a bar of 3.5% and 19% for predicting no change", "least_change_taken_as_resolved": "7%"}, "dielectric constant κ": {"bar": "missed, with an error in a change of 37% (45% among films), against a bar of 15% and 90% for predicting no change", "least_change_taken_as_resolved": "57%"}, "Tauc gap": {"bar": "missed, with an error in a change of 23%, against a bar of 9% and 39% for predicting no change", "least_change_taken_as_resolved": "26%"}, "mean bond length": {"bar": "missed, with an error in a change of 2.7% among films, against a bar of 2% and 22% for predicting no change", "least_change_taken_as_resolved": "4%"}, "mean coordination number": {"bar": "missed, with an error in a change of 13% (15% among films), against a bar of 10% and 69% for predicting no change", "least_change_taken_as_resolved": "17%"}}}, "atoms_in_the_cell": {"Al": 3, "O": 66, "P": 3, "Si": 27}, "density_g_per_cm3": 2.308, "youngs_modulus_gpa": 74.235, "mean_coordination": 4.0, "mean_bond_length_angstrom": 1.624, "formation_energy_ev_per_atom": -2.924, "static_dielectric_constant": 4.028, "refractive_index": 1.481, "tauc_gap_ev": 7.618, "bulk_modulus_gpa": 40.813, "shear_modulus_gpa": 31.013, "electronic_dielectric_constant": 2.17, "hse06_gap_between_levels_at_gamma_ev": 6.548, "failures": [], "structure_from_the_learned_potential": {"cubic_cell_side_angstrom": 11.274, "positions_angstrom": {"Al": [[3.851, 10.203, 5.079], [0.701, 6.293, 10.304], [8.099, 4.177, 9.625]], "O": [[9.175, 8.347, 9.668], [9.073, 3.077, 6.653], [4.585, 8.032, 9.204], [2.84, 9.583, 6.324], [7.758, 0.643, 0.837], [2.627, 4.276, 6.843], [2.914, 10.663, 3.728], [5.817, 10.308, 2.454], [6.981, 8.639, 8.411], [5.902, 6.287, 4.385], [5.807, 7.04, 6.838], [7.839, 10.686, 9.82], [9.53, 3.22, 9.343], [1.391, 0.253, 1.733], [4.714, 3.639, 9.501], [6.263, 1.508, 10.019], [7.226, 8.089, 2.697], [6.707, 2.202, 5.965], [10.152, 6.246, 4.491], [10.337, 7.569, 6.739], [2.046, 1.986, 8.121], [3.649, 6.544, 3.023], [9.366, 0.121, 5.61], [1.251, 6.483, 6.435], [4.045, 8.994, 1.165], [3.585, 6.598, 5.628], [2.141, 7.231, 10.448], [0.15, 3.546, 7.442], [8.023, 7.294, 5.615], [10.737, 4.903, 2.065], [2.798, 1.982, 3.123], [2.14, 10.724, 8.649], [9.159, 11.188, 3.059], [4.937, 8.658, 4.313], [0.398, 2.62, 1.211], [8.146, 7.176, 0.366], [4.264, 2.633, 5.223], [9.727, 8.983, 4.599], [3.164, 6.231, 8.292], [10.324, 0.409, 0.688], [4.992, 0.115, 5.565], [3.98, 0.295, 1.475], [6.851, 4.357, 10.867], [5.672, 10.534, 11.264], [0.111, 6.323, 8.63], [1.07, 8.479, 7.942], [7.323, 9.971, 4.531], [10.58, 7.034, 11.094], [7.231, 4.801, 5.972], [4.873, 1.68, 7.687], [1.078, 6.542, 3.209], [9.832, 7.404, 2.337], [0.352, 10.565, 6.664], [2.075, 4.712, 1.639], [1.118, 1.045, 10.467], [3.695, 1.226, 9.935], [1.663, 2.352, 5.513], [8.834, 9.532, 1.143], [2.588, 4.412, 4.126], [9.234, 10.007, 7.747], [6.231, 6.023, 9.069], [4.353, 5.84, 10.719], [10.319, 1.161, 7.902], [7.12, 3.608, 8.269], [8.855, 5.836, 9.65], [0.585, 4.673, 10.842]], "P": [[4.78, 10.25, 1.233], [9.194, 7.03, 10.483], [0.365, 7.208, 7.457]], "Si": [[2.237, 0.926, 9.315], [10.065, 2.778, 7.906], [6.766, 6.295, 5.764], [5.551, 4.909, 10.103], [0.505, 1.102, 0.683], [6.883, 0.264, 10.802], [2.754, 5.866, 6.802], [2.743, 0.461, 2.575], [4.926, 2.06, 9.255], [0.616, 4.204, 1.081], [3.534, 6.887, 9.767], [10.771, 6.241, 2.978], [9.038, 11.117, 1.444], [1.67, 9.916, 7.345], [4.46, 6.981, 4.334], [6.357, 9.207, 3.503], [1.597, 3.027, 6.998], [5.887, 7.451, 8.41], [9.562, 7.52, 5.284], [8.901, 10.401, 4.446], [5.199, 1.616, 6.099], [2.358, 5.546, 2.981], [10.146, 11.129, 7.002], [8.263, 9.458, 8.894], [7.496, 3.393, 6.738], [8.52, 8.063, 1.699], [2.841, 2.842, 4.487]]}}, "structure_relaxed_by_dft": {"cubic_cell_side_angstrom": 11.267, "positions_angstrom": {"Al": [[3.854, 10.187, 5.079], [0.687, 6.282, 10.298], [8.088, 4.181, 9.618]], "O": [[9.169, 8.335, 9.657], [9.079, 3.096, 6.658], [4.569, 8.04, 9.212], [2.844, 9.579, 6.33], [7.753, 0.653, 0.837], [2.643, 4.265, 6.85], [2.928, 10.636, 3.717], [5.818, 10.303, 2.448], [6.973, 8.64, 8.41], [5.895, 6.287, 4.385], [5.786, 7.052, 6.835], [7.85, 10.682, 9.814], [9.52, 3.226, 9.349], [1.394, 0.247, 1.723], [4.703, 3.64, 9.49], [6.265, 1.509, 10.004], [7.22, 8.085, 2.703], [6.717, 2.198, 5.96], [10.134, 6.242, 4.487], [10.333, 7.56, 6.735], [2.052, 1.951, 8.091], [3.648, 6.549, 3.013], [9.367, 0.135, 5.607], [1.246, 6.465, 6.435], [4.079, 8.968, 1.148], [3.579, 6.589, 5.62], [2.118, 7.23, 10.445], [0.164, 3.545, 7.454], [8.011, 7.298, 5.626], [10.735, 4.899, 2.067], [2.808, 1.968, 3.117], [2.137, 10.694, 8.669], [9.153, 11.178, 3.053], [4.935, 8.659, 4.314], [0.395, 2.611, 1.222], [8.125, 7.178, 0.355], [4.265, 2.626, 5.222], [9.72, 8.981, 4.599], [3.159, 6.239, 8.291], [10.32, 0.395, 0.679], [4.999, 0.107, 5.56], [3.978, 0.271, 1.461], [6.841, 4.358, 10.857], [5.684, 10.527, 11.257], [0.099, 6.322, 8.629], [1.067, 8.464, 7.93], [7.32, 9.973, 4.538], [10.556, 7.011, 11.087], [7.214, 4.808, 5.986], [4.878, 1.679, 7.676], [1.078, 6.543, 3.215], [9.825, 7.399, 2.325], [0.361, 10.568, 6.667], [2.073, 4.713, 1.634], [1.115, 1.06, 10.456], [3.696, 1.223, 9.925], [1.66, 2.358, 5.5], [8.811, 9.526, 1.134], [2.599, 4.41, 4.116], [9.234, 9.997, 7.733], [6.21, 6.028, 9.062], [4.338, 5.839, 10.72], [10.307, 1.165, 7.908], [7.113, 3.601, 8.266], [8.827, 5.841, 9.635], [0.581, 4.66, 10.829]], "P": [[4.794, 10.233, 1.225], [9.176, 7.024, 10.473], [0.362, 7.195, 7.453]], "Si": [[2.238, 0.916, 9.31], [10.066, 2.784, 7.914], [6.752, 6.302, 5.768], [5.536, 4.912, 10.098], [0.504, 1.098, 0.68], [6.888, 0.268, 10.789], [2.757, 5.858, 6.802], [2.747, 0.446, 2.567], [4.925, 2.06, 9.243], [0.615, 4.195, 1.08], [3.518, 6.893, 9.774], [10.762, 6.24, 2.978], [9.03, 11.109, 1.439], [1.67, 9.903, 7.351], [4.455, 6.983, 4.328], [6.355, 9.208, 3.507], [1.604, 3.02, 6.992], [5.867, 7.462, 8.409], [9.55, 7.518, 5.286], [8.9, 10.402, 4.447], [5.208, 1.611, 6.088], [2.359, 5.549, 2.976], [10.144, 11.128, 7.0], [8.265, 9.452, 8.883], [7.496, 3.396, 6.732], [8.508, 8.055, 1.698], [2.846, 2.839, 4.473]]}}, "run_times": ["melt and quench on the learned potential PET-MAD-S 1.6 (with VASP's single points, to correct its pressure), 6 runs (98 to 104 atoms): 7,483 to 10,405 s each on 4 vCPUs (AMD EPYC).", "r²SCAN+rVV10 relaxation in VASP, 6 runs (98 to 104 atoms): 229 to 712 s each on 16 vCPUs (AMD EPYC, Intel Xeon).", "r²SCAN response to a field in VASP, 4 runs (98 to 104 atoms): 1,008 to 1,973 s each on 16 vCPUs (AMD EPYC).", "r²SCAN response to a field in VASP (again, by damped steps, as the Born charges had missed their sum rule), 3 runs (98 to 104 atoms): 1,876 to 5,935 s each on 16 vCPUs (AMD EPYC).", "r²SCAN+rVV10 force constants in VASP, 4 runs (98 to 104 atoms): 427 to 773 s each on 16 vCPUs (AMD EPYC, Intel Xeon).", "r²SCAN+rVV10 elastic constants in VASP, 6 runs (98 to 104 atoms): 957 to 1,142 s each on 16 vCPUs (AMD EPYC, Intel Xeon).", "HSE06 levels in VASP, 4 runs (98 to 104 atoms): 97 to 270 s each on 16 vCPUs (AMD EPYC, Intel Xeon).", "r²SCAN optical spectrum in VASP, 4 runs (98 to 104 atoms): 408 to 690 s each on 16 vCPUs (AMD EPYC, Intel Xeon)."]}